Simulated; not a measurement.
{"material": "Ta on AlP(110)", "family": "semiconductors under one contact", "design": {"semiconductor": "AlP", "face": "(110)", "contact": "Ta"}, "name": "Ta on AlP(110)", "semiconductor": "AlP", "semiconductor_face": "(110)", "contact": "Ta", "contact_structure": "bcc", "contact_space_group": "Im-3m", "spin": "none, so any magnetic order is left out", "terminating_element": null, "segregated_element": null, "method": "Periodic cells of alternating semiconductor and contact, each with two interfaces and its own orientation of the contact, which takes the strain. The learned potential PET-MAD chose each cell's endings and arrangement. Our DFT code then relaxed all but the semiconductor's middle in r²SCAN (PAW, 480 eV). A barrier joins r²SCAN's Fermi level to the bulk's HSE06 band edges through the electrostatic potential in that middle, with spin–orbit coupling in the valence edge. It and the interface energy are means of the cell's two interfaces. The interface energy is against the bulk semiconductor and the strained contact, whose strain energy is the learned potential's, at the chemical potentials given, which are in the middle of any range that is left free, and against the pure element for any added atoms. That with no reservoir has each cell at the potentials that favour it least, of those that the two crystals allow. A relaxation has settled once its forces are under 0.12 eV/Å and the next step promises under 0.03 eV, or once they are under 0.35 eV/Å and two steps have gained under 0.03 eV.", "check_against_measurements": {"summary": "The calculated electron barriers were compared with 84 published values, for cleanly laid metals and a few silicides on 16 semiconductors, and their difference between two semiconductors under one contact was 0.42 eV off (root mean square), or 0.38 eV without two partly finished cases. Diamond, SiC, GaN and ZnO were then set aside, as their barriers had been 0.6 to 1.2 eV off in separate checks of changing the contact, and on the other eleven it was 0.30 eV off, against 0.58 eV for predicting none, with barriers that were 0.16 eV too low on average, and nearly 0.4 eV on ZnS, ZnTe and CdTe. The difference between two contacts on one III–V crystal was worse than predicting none, and so was that between two nitrides or other such compounds on Si or Ge. On Ge, counting a later comparison, six of the seven contacts that were calculated under 0.35 eV measure 0.49 to 0.60. The ordered alloys, InAs, GaSb, AlSb, AlP, BP, BAs, BeTe, CdSe, the polar faces of CdS, compound contacts on any of these but Si and Ge, hole barriers, interface energies and the effect of changing the face are unchecked.", "properties": {"electron barrier": {"bar": "missed, with an error in a change of 0.42 eV, against a bar of 0.40 and 1.50 for predicting no change, once two partly finished cases are counted", "least_change_taken_as_resolved": "0.45 eV"}}, "failed": {"a barrier's change between two contacts on one III–V crystal": "an error in a change of 0.22 eV, against a bar of 0.40 and 0.17 for predicting no change", "a barrier's change between two nitrides or other such compounds on Si or Ge": "an error in a change of 0.36 eV, against a bar of 0.40 and 0.26 for predicting no change"}}, "notes": ["every interface is clean and at 0 K; the search lets the outer 3 to 4 Å of each crystal mix, which for a reactive metal can take up most or all of the contact, as that may be only 11 Å thick", "the search is short and can miss the lowest arrangement, and the barriers have no image lowering or band bending", "the k-mesh is shifted to leave out the zone's centre, so states at a band's very edge aren't sampled; a negative barrier means that the Fermi level lies in the band, and its size is rough", "VASP supplied the band edges' small steps from the k-mesh to the true extrema, and the spin–orbit shift"], "caution": "Some of these results are doubtful; see the notes after them.", "electron_barrier_eV": 0.5, "hole_barrier_eV": 1.76, "hse06_band_gap_eV": 2.26, "interface_energy_J_per_m2": 0.74, "interface_energy_with_no_reservoir_J_per_m2": 1.0, "values_are": "means over the cells", "cells_without_a_result": 0, "barrier_standard_error_eV": 0.1, "barrier_standard_error_is": "from these cells' scatter", "chemical_potentials_against_the_elements_eV": {"Al": -0.75, "P": -0.75, "Ta": 0.0}, "cells": [{"contact_face": "(100)", "contact_strains_percent": [1.4, -4.4], "area_angstrom2": 63.5, "formula": "Al33P40Ta48", "electron_barrier_eV": 0.69, "hole_barrier_eV": 1.57, "interface_energy_J_per_m2": 0.53, "rough_electron_barriers_at_the_semiconductors_upper_and_lower_faces_from_the_field_in_its_middle_eV": [0.81, 0.57], "k_mesh": [4, 4, 1], "largest_force_eV_per_angstrom": 0.067, "relaxation_settled": true, "thickest_mixed_layer_angstrom": 0.0, "contact_atoms": 48, "contact_atoms_over_3.6_angstrom_from_the_semiconductors": 24, "structure_from_the_learned_potential": {"lattice_angstrom": [[3.869, 5.472, 0.0], [-7.738, 5.472, 0.0], [-4.507, 0.195, 35.8]], "species": ["Ta", "Ta", "Ta", "Ta", "Ta", "Ta", "Ta", "Ta", "Ta", "Ta", "Ta", "Ta", "P", "P", "P", "P", "P", "Al", "Al", "Al", "Al", "Al", "P", "P", "P", "Al", "P", "Al", "P", "Al", "P", "Al", "P", "Al", "P", "Al", "P", "Al", "P", "Al", "P", "Al", "P", "Al", "P", "Al", "P", "Al", "P", "Al", "P", "Al", "P", "Al", "P", "Al", "P", "Al", "P", "Al", "P", "Al", "P", "Al", "P", "Al", "P", "P", "P", "Al", "P", "Al", "Al", "P", "Al", "Al", "Al", "P", "P", "Al", "P", "P", "P", "P", "P", "Ta", "Ta", "Ta", "Ta", "Ta", "Ta", "Ta", "Ta", "Ta", "Ta", "Ta", "Ta", "Ta", "Ta", "Ta", "Ta", "Ta", "Ta", "Ta", "Ta", "Ta", "Ta", "Ta", "Ta", "Ta", "Ta", "Ta", "Ta", "Ta", "Ta", "Ta", "Ta", "Ta", "Ta", "Ta", "Ta"], "cartesian_positions_angstrom": [[3.335, 6.356, -12.748], [1.411, 3.596, -12.776], [0.698, 8.22, -12.735], [-3.792, 7.27, -12.678], [-1.268, 5.484, -12.733], [-1.845, 10.011, -12.594], [-4.101, 9.579, -10.914], [1.047, 5.905, -11.088], [-6.046, 6.81, -10.826], [-0.918, 3.188, -11.062], [-1.537, 7.724, -10.866], [-3.467, 4.983, -10.84], [1.326, 3.643, -10.177], [3.265, 6.441, -10.021], [0.753, 8.099, -9.982], [-1.147, 5.45, -10.04], [-3.82, 7.298, -9.988], [-1.89, 9.952, -9.184], [-2.249, 6.847, -8.21], [1.831, 5.277, -8.363], [-5.743, 7.833, -7.935], [-2.024, 3.075, -7.827], [-3.672, 4.777, -7.934], [-3.924, 9.518, -7.781], [0.151, 3.907, -7.375], [-3.837, 5.565, -5.714], [-1.877, 6.887, -5.834], [-7.749, 5.462, -5.833], [-5.808, 6.792, -5.785], [0.01, 5.493, -5.709], [-1.961, 1.431, -5.982], [-1.935, 8.208, -3.869], [-3.869, 4.104, -3.869], [1.935, 2.736, -3.869], [-3.869, 9.576, -3.869], [-1.935, 2.736, -3.869], [0.0, 4.104, -3.869], [-3.869, 5.472, -1.935], [-1.935, 6.84, -1.935], [-7.738, 5.472, -1.935], [-5.804, 6.84, -1.935], [0.0, 5.472, -1.935], [-1.935, 1.368, -1.935], [-1.935, 8.208, 0.0], [-3.869, 4.104, 0.0], [-5.804, 8.208, 0.0], [-3.869, 9.576, 0.0], [-1.935, 2.736, 0.0], [0.0, 4.104, 0.0], [-3.869, 5.472, 1.935], [-1.935, 6.84, 1.935], [-7.738, 5.472, 1.935], [-5.804, 6.84, 1.935], [0.0, 5.472, 1.935], [-1.935, 1.368, 1.935], [-1.935, 8.208, 3.869], [-3.869, 4.104, 3.869], [-5.804, 8.208, 3.869], [-3.869, 9.576, 3.869], [-1.935, 2.736, 3.869], [0.0, 4.104, 3.869], [-3.862, 5.483, 5.811], [-1.93, 6.861, 5.836], [-7.73, 5.461, 5.813], [-5.798, 6.833, 5.794], [-0.031, 5.46, 5.797], [-1.958, 1.328, 5.758], [-0.06, 3.996, 7.678], [-3.823, 9.543, 7.767], [-5.803, 8.247, 7.682], [-3.883, 4.176, 7.817], [-2.028, 2.728, 7.64], [-1.867, 8.204, 7.809], [1.807, 6.674, 9.392], [-3.891, 11.038, 9.587], [-3.83, 5.727, 9.634], [-0.12, 5.272, 9.638], [-5.859, 6.975, 9.658], [-1.783, 6.849, 9.737], [1.214, 7.089, 11.59], [-0.893, 4.19, 11.83], [-6.009, 7.862, 11.871], [-4.168, 10.678, 11.967], [-3.56, 6.074, 12.048], [-1.539, 8.922, 12.074], [-1.233, 6.568, 12.707], [1.342, 4.658, 12.925], [-3.798, 8.375, 12.96], [-3.14, 3.862, 12.965], [-0.46, 2.028, 13.057], [-5.766, 5.646, 13.076], [1.028, 7.002, 14.597], [-0.889, 4.318, 14.653], [-3.437, 6.092, 14.699], [-4.134, 10.649, 14.727], [-6.045, 7.941, 14.742], [-1.522, 8.799, 14.728], [-0.587, 2.001, 16.334], [-5.721, 5.636, 16.364], [-3.126, 3.804, 16.328], [1.352, 4.754, 16.327], [-3.785, 8.369, 16.361], [-1.19, 6.545, 16.356], [1.052, 7.01, 18.039], [-4.118, 10.661, 18.044], [-1.523, 8.83, 18.045], [-0.882, 4.275, 18.039], [-6.05, 7.93, 18.042], [-3.458, 6.093, 18.048], [-1.198, 6.553, 19.744], [1.372, 4.734, 19.739], [-3.79, 8.383, 19.744], [-3.132, 3.815, 19.745], [-0.562, 1.997, 19.743], [-5.726, 5.65, 19.738], [-3.465, 6.108, 21.431], [-0.852, 4.271, 21.454], [-6.056, 7.945, 21.45], [-1.532, 8.84, 21.434], [1.071, 6.99, 21.448], [-4.133, 10.672, 21.449]]}, "structure_relaxed_in_r2scan": {"lattice_angstrom": [[3.869, 5.472, 0.0], [-7.738, 5.472, 0.0], [-4.544, 0.181, 35.876]], "species": ["Ta", "Ta", "Ta", "Ta", "Ta", "Ta", "Ta", "Ta", "Ta", "Ta", "Ta", "Ta", "P", "P", "P", "P", "P", "Al", "Al", "Al", "Al", "Al", "P", "P", "P", "Al", "P", "Al", "P", "Al", "P", "Al", "P", "Al", "P", "Al", "P", "Al", "P", "Al", "P", "Al", "P", "Al", "P", "Al", "P", "Al", "P", "Al", "P", "Al", "P", "Al", "P", "Al", "P", "Al", "P", "Al", "P", "Al", "P", "Al", "P", "Al", "P", "P", "P", "Al", "P", "Al", "Al", "P", "Al", "Al", "Al", "P", "P", "Al", "P", "P", "P", "P", "P", "Ta", "Ta", "Ta", "Ta", "Ta", "Ta", "Ta", "Ta", "Ta", "Ta", "Ta", "Ta", "Ta", "Ta", "Ta", "Ta", "Ta", "Ta", "Ta", "Ta", "Ta", "Ta", "Ta", "Ta", "Ta", "Ta", "Ta", "Ta", "Ta", "Ta", "Ta", "Ta", "Ta", "Ta", "Ta", "Ta"], "cartesian_positions_angstrom": [[3.37, 6.346, -12.782], [1.433, 3.605, -12.806], [0.734, 8.237, -12.77], [-3.746, 7.275, -12.736], [-1.22, 5.486, -12.778], [-1.811, 10.014, -12.582], [-4.071, 9.58, -10.979], [1.075, 5.937, -11.114], [-6.021, 6.826, -10.844], [-0.894, 3.183, -11.084], [-1.495, 7.723, -10.892], [-3.435, 4.99, -10.91], [1.36, 3.657, -10.21], [3.313, 6.427, -10.055], [0.776, 8.121, -9.977], [-1.125, 5.444, -10.056], [-3.78, 7.299, -10.09], [-1.88, 9.973, -9.169], [-2.259, 6.915, -8.216], [1.806, 5.258, -8.424], [-5.791, 7.751, -7.967], [-2.068, 3.105, -7.801], [-3.665, 4.863, -7.942], [-3.951, 9.474, -7.817], [0.123, 3.866, -7.393], [-3.857, 5.569, -5.704], [-1.892, 6.883, -5.82], [-7.754, 5.43, -5.86], [-5.831, 6.792, -5.768], [-0.013, 5.483, -5.728], [-1.97, 1.424, -5.977], [-1.935, 8.208, -3.869], [-3.869, 4.104, -3.869], [1.935, 2.736, -3.869], [-3.869, 9.576, -3.869], [-1.935, 2.736, -3.869], [0.0, 4.104, -3.869], [-3.869, 5.472, -1.935], [-1.935, 6.84, -1.935], [-7.738, 5.472, -1.935], [-5.804, 6.84, -1.935], [0.0, 5.472, -1.935], [-1.935, 1.368, -1.935], [-1.935, 8.208, 0.0], [-3.869, 4.104, 0.0], [-5.804, 8.208, 0.0], [-3.869, 9.576, 0.0], [-1.935, 2.736, 0.0], [0.0, 4.104, 0.0], [-3.869, 5.472, 1.935], [-1.935, 6.84, 1.935], [-7.738, 5.472, 1.935], [-5.804, 6.84, 1.935], [0.0, 5.472, 1.935], [-1.935, 1.368, 1.935], [-1.935, 8.208, 3.869], [-3.869, 4.104, 3.869], [-5.804, 8.208, 3.869], [-3.869, 9.576, 3.869], [-1.935, 2.736, 3.869], [0.0, 4.104, 3.869], [-3.852, 5.488, 5.817], [-1.922, 6.87, 5.829], [-7.726, 5.458, 5.825], [-5.793, 6.83, 5.785], [-0.028, 5.458, 5.805], [-1.953, 1.327, 5.758], [-0.049, 3.982, 7.664], [-3.82, 9.542, 7.769], [-5.793, 8.228, 7.685], [-3.861, 4.198, 7.819], [-2.026, 2.72, 7.648], [-1.846, 8.219, 7.8], [1.792, 6.655, 9.399], [-3.887, 11.047, 9.589], [-3.807, 5.789, 9.616], [-0.131, 5.261, 9.616], [-5.857, 6.967, 9.651], [-1.75, 6.872, 9.721], [1.229, 7.111, 11.59], [-0.904, 4.203, 11.827], [-6.013, 7.866, 11.927], [-4.2, 10.717, 11.961], [-3.569, 6.111, 12.024], [-1.534, 8.905, 12.07], [-1.223, 6.579, 12.733], [1.332, 4.678, 12.961], [-3.798, 8.39, 12.993], [-3.154, 3.876, 12.986], [-0.468, 2.033, 13.106], [-5.77, 5.635, 13.086], [1.02, 7.026, 14.603], [-0.893, 4.323, 14.677], [-3.452, 6.103, 14.715], [-4.145, 10.668, 14.75], [-6.045, 7.939, 14.774], [-1.515, 8.799, 14.744], [-0.592, 2.016, 16.365], [-5.728, 5.63, 16.402], [-3.13, 3.811, 16.351], [1.35, 4.754, 16.369], [-3.778, 8.382, 16.392], [-1.203, 6.554, 16.377], [1.042, 7.026, 18.073], [-4.118, 10.66, 18.09], [-1.532, 8.836, 18.08], [-0.893, 4.272, 18.068], [-6.059, 7.93, 18.079], [-3.465, 6.092, 18.065], [-1.196, 6.548, 19.785], [1.367, 4.73, 19.785], [-3.794, 8.369, 19.797], [-3.138, 3.813, 19.78], [-0.561, 1.99, 19.8], [-5.717, 5.646, 19.785], [-3.465, 6.1, 21.457], [-0.852, 4.257, 21.482], [-6.052, 7.944, 21.49], [-1.526, 8.827, 21.46], [1.067, 6.982, 21.491], [-4.13, 10.659, 21.488]]}}, {"contact_face": "(110)", "contact_strains_percent": [1.4, 1.4], "area_angstrom2": 63.5, "formula": "Al45P45Ta52", "electron_barrier_eV": 0.41, "hole_barrier_eV": 1.84, "interface_energy_J_per_m2": 0.8, "k_mesh": [4, 4, 1], "largest_force_eV_per_angstrom": 0.1, "relaxation_settled": true, "thickest_mixed_layer_angstrom": 0.7, "contact_atoms": 52, "contact_atoms_over_3.6_angstrom_from_the_semiconductors": 32, "structure_from_the_learned_potential": {"lattice_angstrom": [[3.869, 5.472, 0.0], [-7.738, 5.472, 0.0], [3.852, 1.351, 43.125]], "species": ["Ta", "Ta", "Ta", "Ta", "Ta", "Ta", "Ta", "Ta", "Ta", "Ta", "Ta", "Ta", "Ta", "Ta", "Ta", "Ta", "P", "P", "P", "Al", "Al", "Al", "Ta", "Ta", "Al", "P", "Al", "Al", "P", "P", "P", "P", "P", "Al", "Al", "Al", "Al", "Al", "Al", "P", "P", "P", "Al", "P", "Al", "P", "Al", "P", "Al", "P", "Al", "P", "Al", "P", "Al", "P", "Al", "P", "Al", "P", "Al", "P", "Al", "P", "Al", "P", "Al", "P", "Al", "P", "Al", "P", "Al", "P", "Al", "P", "Al", "P", "Al", "P", "Al", "P", "Al", "P", "P", "P", "P", "Al", "Al", "Al", "Al", "Al", "Al", "P", "P", "P", "P", "P", "Al", "Al", "P", "Al", "Ta", "Ta", "Al", "Al", "Al", "P", "P", "P", "Ta", "Ta", "Ta", "Ta", "Ta", "Ta", "Ta", "Ta", "Ta", "Ta", "Ta", "Ta", "Ta", "Ta", "Ta", "Ta", "Ta", "Ta", "Ta", "Ta", "Ta", "Ta", "Ta", "Ta", "Ta", "Ta", "Ta", "Ta", "Ta", "Ta", "Ta", "Ta"], "cartesian_positions_angstrom": [[-0.053, 4.889, -18.115], [-1.988, 2.158, -18.098], [-1.027, 7.632, -18.092], [-2.958, 4.9, -18.098], [0.912, 2.162, -18.073], [-5.859, 4.9, -18.071], [-3.928, 7.636, -18.073], [2.846, 4.896, -18.073], [-1.107, 3.538, -15.811], [0.958, 6.226, -15.816], [-3.953, 3.461, -15.804], [-1.92, 6.279, -15.782], [-4.814, 6.205, -15.768], [-0.009, 0.897, -15.76], [-3.01, 9.068, -15.757], [1.793, 3.483, -15.732], [-1.865, 2.015, -13.984], [-1.433, 7.893, -13.993], [-6.297, 7.252, -13.879], [2.926, 4.906, -13.798], [-0.039, 4.867, -13.786], [-3.014, 4.977, -13.773], [-3.871, 7.68, -13.562], [-5.778, 4.859, -13.481], [-1.933, 2.744, -11.705], [-3.812, 9.616, -11.712], [-5.863, 8.125, -11.611], [-1.819, 8.085, -11.605], [-3.874, 4.207, -11.607], [0.015, 4.121, -11.558], [1.94, 6.841, -9.756], [-5.82, 6.806, -9.66], [-1.897, 6.841, -9.626], [-3.891, 10.911, -9.662], [-3.849, 5.504, -9.634], [0.026, 5.471, -9.628], [-1.923, 2.728, -7.765], [-5.814, 8.188, -7.713], [-1.917, 8.237, -7.702], [-3.881, 9.557, -7.743], [-3.845, 4.11, -7.74], [0.007, 4.095, -7.726], [-3.858, 5.472, -5.787], [-1.928, 6.841, -5.807], [-7.745, 5.47, -5.794], [-5.802, 6.821, -5.802], [0.004, 5.475, -5.786], [-1.933, 1.37, -5.831], [-1.935, 8.208, -3.869], [-3.869, 4.104, -3.869], [1.935, 2.736, -3.869], [-3.869, 9.576, -3.869], [-1.935, 2.736, -3.869], [0.0, 4.104, -3.869], [-3.869, 5.472, -1.935], [-1.935, 6.84, -1.935], [-7.738, 5.472, -1.935], [-5.804, 6.84, -1.935], [0.0, 5.472, -1.935], [-1.935, 1.368, -1.935], [-1.935, 8.208, 0.0], [-3.869, 4.104, 0.0], [-5.804, 8.208, 0.0], [-3.869, 9.576, 0.0], [-1.935, 2.736, 0.0], [0.0, 4.104, 0.0], [-3.869, 5.472, 1.935], [-1.935, 6.84, 1.935], [-7.738, 5.472, 1.935], [-5.804, 6.84, 1.935], [0.0, 5.472, 1.935], [-1.935, 1.368, 1.935], [-1.935, 8.208, 3.869], [-3.869, 4.104, 3.869], [-5.804, 8.208, 3.869], [-3.869, 9.576, 3.869], [-1.935, 2.736, 3.869], [0.0, 4.104, 3.869], [-3.864, 5.47, 5.789], [-1.934, 6.838, 5.806], [-7.752, 5.466, 5.796], [-5.808, 6.818, 5.8], [-0.003, 5.472, 5.788], [-1.939, 1.366, 5.83], [-0.006, 4.089, 7.724], [-3.856, 4.104, 7.74], [-3.894, 9.55, 7.743], [-1.928, 8.231, 7.703], [-5.828, 8.182, 7.713], [-1.935, 2.72, 7.766], [0.008, 5.46, 9.629], [-3.866, 5.498, 9.634], [-3.911, 10.902, 9.663], [-1.913, 6.832, 9.626], [-5.84, 6.794, 9.653], [1.92, 6.832, 9.756], [-0.004, 4.102, 11.555], [-3.894, 4.206, 11.609], [-1.837, 8.09, 11.597], [-5.885, 8.099, 11.614], [-3.828, 9.602, 11.712], [-1.958, 2.738, 11.704], [-5.799, 4.856, 13.486], [-3.907, 7.677, 13.566], [-3.031, 4.97, 13.774], [-0.06, 4.855, 13.783], [2.898, 4.904, 13.793], [-6.332, 7.248, 13.895], [-1.467, 7.885, 13.987], [-1.896, 2.026, 13.991], [1.771, 3.479, 15.734], [-3.038, 9.064, 15.757], [-0.038, 0.888, 15.764], [-4.839, 6.198, 15.772], [-1.948, 6.274, 15.784], [-3.98, 3.453, 15.801], [0.931, 6.22, 15.815], [-1.131, 3.538, 15.816], [2.821, 4.889, 18.076], [-3.951, 7.627, 18.08], [-5.884, 4.89, 18.079], [0.89, 2.153, 18.078], [-2.985, 4.892, 18.106], [-1.051, 7.623, 18.097], [-2.014, 2.15, 18.1], [-0.08, 4.882, 18.12], [-3.954, 3.515, 20.419], [0.896, 6.25, 20.415], [-0.074, 0.782, 20.398], [-2.987, 8.994, 20.401], [-2.01, 6.259, 20.416], [-1.054, 3.52, 20.415], [1.855, 3.514, 20.395], [-4.907, 6.25, 20.403], [-1.036, 7.617, 22.732], [-0.08, 4.879, 22.722], [2.821, 4.882, 22.711], [-3.941, 7.62, 22.723], [-2.986, 4.889, 22.734], [-2.005, 2.151, 22.724], [0.902, 2.142, 22.712], [-5.882, 4.88, 22.727]]}, "structure_relaxed_in_r2scan": {"lattice_angstrom": [[3.869, 5.472, 0.0], [-7.738, 5.472, 0.0], [3.977, 1.289, 43.158]], "species": ["Ta", "Ta", "Ta", "Ta", "Ta", "Ta", "Ta", "Ta", "Ta", "Ta", "Ta", "Ta", "Ta", "Ta", "Ta", "Ta", "P", "P", "P", "Al", "Al", "Al", "Ta", "Ta", "Al", "P", "Al", "Al", "P", "P", "P", "P", "P", "Al", "Al", "Al", "Al", "Al", "Al", "P", "P", "P", "Al", "P", "Al", "P", "Al", "P", "Al", "P", "Al", "P", "Al", "P", "Al", "P", "Al", "P", "Al", "P", "Al", "P", "Al", "P", "Al", "P", "Al", "P", "Al", "P", "Al", "P", "Al", "P", "Al", "P", "Al", "P", "Al", "P", "Al", "P", "Al", "P", "P", "P", "P", "Al", "Al", "Al", "Al", "Al", "Al", "P", "P", "P", "P", "P", "Al", "Al", "P", "Al", "Ta", "Ta", "Al", "Al", "Al", "P", "P", "P", "Ta", "Ta", "Ta", "Ta", "Ta", "Ta", "Ta", "Ta", "Ta", "Ta", "Ta", "Ta", "Ta", "Ta", "Ta", "Ta", "Ta", "Ta", "Ta", "Ta", "Ta", "Ta", "Ta", "Ta", "Ta", "Ta", "Ta", "Ta", "Ta", "Ta", "Ta", "Ta"], "cartesian_positions_angstrom": [[-0.218, 5.164, -18.129], [-2.151, 2.393, -18.134], [-1.197, 7.893, -18.246], [-3.116, 5.164, -18.27], [0.7, 2.456, -18.104], [-6.036, 5.199, -18.165], [-4.145, 7.931, -18.174], [2.64, 5.191, -18.087], [-1.256, 3.791, -15.784], [0.732, 6.512, -15.756], [-4.096, 3.81, -16.036], [-2.131, 6.496, -15.964], [-4.948, 6.471, -15.849], [-0.118, 1.141, -15.758], [-3.16, 9.342, -15.858], [1.66, 3.741, -15.723], [-1.788, 2.096, -13.952], [-1.423, 8.104, -14.278], [-6.276, 7.441, -13.884], [2.902, 5.109, -13.771], [-0.035, 4.909, -13.703], [-3.007, 5.124, -13.788], [-3.788, 7.801, -13.671], [-5.793, 4.969, -13.565], [-1.947, 2.768, -11.686], [-3.863, 9.703, -11.779], [-5.844, 8.188, -11.623], [-1.954, 7.929, -11.696], [-3.954, 4.106, -11.7], [-0.006, 4.124, -11.488], [1.937, 6.854, -9.736], [-5.796, 6.812, -9.702], [-1.929, 6.836, -9.607], [-3.88, 10.937, -9.705], [-3.854, 5.455, -9.735], [0.012, 5.504, -9.605], [-1.929, 2.736, -7.77], [-5.804, 8.186, -7.752], [-1.928, 8.226, -7.713], [-3.876, 9.571, -7.764], [-3.861, 4.108, -7.769], [0.012, 4.093, -7.717], [-3.862, 5.463, -5.818], [-1.933, 6.842, -5.794], [-7.744, 5.469, -5.817], [-5.799, 6.83, -5.807], [0.003, 5.472, -5.798], [-1.935, 1.374, -5.818], [-1.935, 8.208, -3.869], [-3.869, 4.104, -3.869], [1.935, 2.736, -3.869], [-3.869, 9.576, -3.869], [-1.935, 2.736, -3.869], [0.0, 4.104, -3.869], [-3.869, 5.472, -1.935], [-1.935, 6.84, -1.935], [-7.738, 5.472, -1.935], [-5.804, 6.84, -1.935], [0.0, 5.472, -1.935], [-1.935, 1.368, -1.935], [-1.935, 8.208, 0.0], [-3.869, 4.104, 0.0], [-5.804, 8.208, 0.0], [-3.869, 9.576, 0.0], [-1.935, 2.736, 0.0], [0.0, 4.104, 0.0], [-3.869, 5.472, 1.935], [-1.935, 6.84, 1.935], [-7.738, 5.472, 1.935], [-5.804, 6.84, 1.935], [0.0, 5.472, 1.935], [-1.935, 1.368, 1.935], [-1.935, 8.208, 3.869], [-3.869, 4.104, 3.869], [-5.804, 8.208, 3.869], [-3.869, 9.576, 3.869], [-1.935, 2.736, 3.869], [0.0, 4.104, 3.869], [-3.86, 5.459, 5.82], [-1.932, 6.837, 5.79], [-7.739, 5.467, 5.819], [-5.794, 6.83, 5.807], [0.004, 5.468, 5.801], [-1.934, 1.37, 5.817], [0.016, 4.083, 7.717], [-3.852, 4.096, 7.765], [-3.872, 9.561, 7.763], [-1.921, 8.218, 7.71], [-5.8, 8.177, 7.756], [-1.923, 2.722, 7.776], [0.02, 5.496, 9.603], [-3.84, 5.445, 9.73], [-3.873, 10.924, 9.707], [-1.917, 6.832, 9.609], [-5.786, 6.796, 9.704], [1.945, 6.84, 9.746], [0.008, 4.112, 11.482], [-3.942, 4.103, 11.697], [-1.941, 7.934, 11.695], [-5.834, 8.172, 11.626], [-3.85, 9.695, 11.786], [-1.938, 2.762, 11.688], [-5.779, 4.984, 13.57], [-3.791, 7.79, 13.664], [-2.996, 5.13, 13.778], [0.004, 4.861, 13.704], [2.921, 5.106, 13.784], [-6.272, 7.449, 13.907], [-1.428, 8.101, 14.263], [-1.778, 2.112, 13.964], [1.693, 3.738, 15.743], [-3.145, 9.339, 15.859], [-0.109, 1.135, 15.78], [-4.938, 6.468, 15.862], [-2.119, 6.497, 15.958], [-4.078, 3.797, 16.009], [0.752, 6.492, 15.747], [-1.236, 3.792, 15.786], [2.675, 5.178, 18.107], [-4.108, 7.92, 18.181], [-6.011, 5.176, 18.181], [0.738, 2.439, 18.14], [-3.096, 5.146, 18.235], [-1.177, 7.889, 18.228], [-2.134, 2.391, 18.12], [-0.199, 5.168, 18.118], [-4.063, 3.768, 20.464], [0.82, 6.445, 20.395], [-0.158, 1.006, 20.402], [-3.096, 9.243, 20.486], [-2.124, 6.512, 20.459], [-1.131, 3.768, 20.397], [1.768, 3.746, 20.393], [-5.04, 6.518, 20.454], [-1.122, 7.861, 22.723], [-0.129, 5.076, 22.667], [2.77, 5.092, 22.723], [-4.016, 7.831, 22.777], [-3.065, 5.107, 22.716], [-2.068, 2.372, 22.672], [0.845, 2.33, 22.727], [-5.969, 5.113, 22.791]]}}, {"contact_face": "(110)", "contact_strains_percent": [-0.2, -0.2], "area_angstrom2": 84.7, "formula": "Al56P58Ta68", "electron_barrier_eV": 0.38, "hole_barrier_eV": 1.88, "interface_energy_J_per_m2": 0.87, "k_mesh": [6, 2, 1], "largest_force_eV_per_angstrom": 0.036, "relaxation_settled": true, "thickest_mixed_layer_angstrom": 0.7, "contact_atoms": 68, "contact_atoms_over_3.6_angstrom_from_the_semiconductors": 44, "structure_from_the_learned_potential": {"lattice_angstrom": [[0.0, 5.472, 0.0], [-15.477, 0.0, 0.0], [-3.766, 1.839, 41.506]], "species": ["Ta", "Ta", "Ta", "Ta", "Ta", "Ta", "Ta", "Ta", "Ta", "Ta", "Ta", "Ta", "Ta", "Ta", "Ta", "Ta", "Ta", "Ta", "Ta", "Ta", "Ta", "Ta", "P", "P", "P", "P", "Al", "P", "Al", "Al", "Ta", "Al", "P", "Al", "Al", "P", "P", "Al", "P", "Al", "Al", "Al", "Al", "P", "Al", "P", "P", "P", "Al", "P", "Al", "P", "Al", "P", "Al", "P", "Al", "P", "Al", "P", "Al", "P", "Al", "P", "Al", "P", "Al", "P", "Al", "P", "Al", "P", "Al", "P", "Al", "P", "Al", "P", "Al", "P", "Al", "P", "Al", "P", "Al", "P", "Al", "P", "Al", "P", "Al", "P", "Al", "P", "Al", "P", "Al", "P", "Al", "P", "Al", "P", "Al", "P", "P", "P", "P", "P", "Al", "Al", "Al", "Al", "Al", "Al", "Al", "Al", "P", "P", "P", "P", "P", "P", "P", "Al", "Al", "P", "Al", "Al", "Al", "Al", "Ta", "Al", "Al", "P", "P", "P", "P", "P", "Ta", "Ta", "Ta", "Ta", "Ta", "Ta", "Ta", "Ta", "Ta", "Ta", "Ta", "Ta", "Ta", "Ta", "Ta", "Ta", "Ta", "Ta", "Ta", "Ta", "Ta", "Ta", "Ta", "Ta", "Ta", "Ta", "Ta", "Ta", "Ta", "Ta", "Ta", "Ta", "Ta", "Ta", "Ta", "Ta", "Ta", "Ta", "Ta", "Ta", "Ta", "Ta", "Ta", "Ta"], "cartesian_positions_angstrom": [[-4.618, 3.029, -16.401], [-3.14, 0.64, -16.399], [-6.014, 5.543, -16.328], [-1.731, 3.617, -16.303], [-7.447, 2.547, -16.226], [-10.236, 2.073, -16.177], [-11.638, 4.541, -16.165], [-0.356, 1.096, -16.214], [-13.058, 1.546, -16.163], [-8.84, 5.045, -16.158], [-14.416, 4.095, -16.137], [-3.869, 4.573, -14.252], [-2.525, 2.147, -14.034], [-6.637, 4.025, -14.02], [-5.281, 1.505, -13.976], [-10.951, 0.528, -13.88], [-12.281, 2.981, -13.887], [-15.168, 2.61, -13.838], [-8.088, 1.068, -13.786], [-9.45, 3.603, -13.763], [-1.122, 5.133, -13.816], [-13.774, 5.548, -13.678], [-4.494, 3.207, -12.352], [-3.226, 0.457, -12.347], [-11.536, 4.404, -11.975], [-8.123, 4.765, -11.942], [-10.166, 2.03, -11.799], [-15.192, 4.386, -11.803], [-6.806, 2.5, -11.77], [-1.211, 2.174, -11.731], [-5.637, 5.292, -11.756], [-13.642, 2.324, -11.666], [-5.948, 1.429, -9.748], [-11.618, 5.358, -9.733], [-3.766, 5.62, -9.772], [-9.78, 1.357, -9.597], [-13.498, 1.321, -9.58], [-7.865, 5.456, -9.643], [-1.788, 1.434, -9.581], [-15.411, 5.4, -9.634], [-5.789, 2.764, -7.761], [-9.714, 2.722, -7.681], [-13.521, 2.706, -7.671], [-3.85, 4.147, -7.848], [-1.9, 2.79, -7.674], [-11.621, 4.083, -7.746], [-7.767, 4.063, -7.751], [-15.429, 4.09, -7.692], [-11.606, -0.014, -5.795], [-13.53, 1.348, -5.772], [-7.728, -0.006, -5.804], [-9.671, 1.342, -5.789], [-3.872, -0.015, -5.823], [-5.794, 1.374, -5.844], [0.005, 0.014, -5.775], [-1.944, 1.363, -5.802], [-9.673, 2.736, -3.869], [-11.608, 4.104, -3.869], [-5.804, 2.736, -3.869], [-7.738, 4.104, -3.869], [-1.935, 2.736, -3.869], [-3.869, 4.104, -3.869], [-13.542, 2.736, -3.869], [0.0, 4.104, -3.869], [-7.738, 0.0, -1.935], [-9.673, 1.368, -1.935], [-3.869, 0.0, -1.935], [-5.804, 1.368, -1.935], [0.0, 0.0, -1.935], [-1.935, 1.368, -1.935], [-11.608, 0.0, -1.935], [-13.542, 1.368, -1.935], [-5.804, 2.736, 0.0], [-7.738, 4.104, 0.0], [-1.935, 2.736, 0.0], [-3.869, 4.104, 0.0], [-13.542, 2.736, 0.0], [0.0, 4.104, 0.0], [-9.673, 2.736, 0.0], [-11.608, 4.104, 0.0], [-3.869, 0.0, 1.935], [-5.804, 1.368, 1.935], [0.0, 0.0, 1.935], [-1.935, 1.368, 1.935], [-11.608, 0.0, 1.935], [-13.542, 1.368, 1.935], [-7.738, 0.0, 1.935], [-9.673, 1.368, 1.935], [-1.935, 2.736, 3.869], [-3.869, 4.104, 3.869], [-13.542, 2.736, 3.869], [0.0, 4.104, 3.869], [-9.673, 2.736, 3.869], [-11.608, 4.104, 3.869], [-5.804, 2.736, 3.869], [-7.738, 4.104, 3.869], [0.002, 0.001, 5.785], [-1.932, 1.36, 5.81], [-11.605, -0.008, 5.81], [-13.537, 1.365, 5.817], [-7.754, -0.003, 5.794], [-9.68, 1.37, 5.831], [-3.872, 0.01, 5.775], [-5.817, 1.36, 5.801], [-3.868, 4.085, 7.682], [-0.011, 4.085, 7.711], [-7.758, 4.102, 7.741], [-11.604, 4.099, 7.778], [-5.813, 2.75, 7.706], [-13.544, 2.733, 7.743], [-1.945, 2.726, 7.733], [-9.679, 2.716, 7.782], [-3.858, 5.444, 9.582], [-0.06, 5.488, 9.591], [-7.717, 5.516, 9.63], [-11.602, 5.484, 9.691], [-5.766, 1.34, 9.612], [-13.571, 1.312, 9.669], [-1.975, 1.37, 9.698], [-9.672, 1.393, 9.793], [-0.112, 4.056, 11.456], [-7.624, 4.128, 11.522], [-3.868, 4.117, 11.523], [-13.677, 2.702, 11.549], [-5.747, 2.66, 11.538], [-11.774, 4.165, 11.685], [-9.611, 2.869, 11.715], [-2.003, 2.67, 11.692], [-4.027, 5.204, 13.59], [-12.681, 5.268, 13.698], [-11.537, 2.592, 13.693], [-0.052, 4.51, 13.702], [-6.817, 4.345, 13.721], [-5.573, 1.834, 13.797], [-14.036, 2.094, 13.89], [-2.032, 1.862, 13.988], [-9.13, 3.236, 14.298], [-10.396, 0.527, 14.313], [-4.171, 2.987, 15.628], [-15.396, 0.933, 15.684], [-13.941, 3.87, 15.767], [-5.601, 5.508, 15.742], [-7.042, 2.484, 15.803], [-1.355, 3.438, 15.853], [-11.168, 4.3, 15.93], [-2.72, 0.41, 15.874], [-8.411, 4.973, 15.932], [-12.554, 1.339, 15.967], [-9.783, 1.903, 16.203], [-4.827, 1.494, 18.075], [-14.738, 2.394, 18.134], [-2.042, 1.941, 18.132], [-0.636, 4.928, 18.15], [-6.241, 3.955, 18.137], [-3.462, 4.414, 18.131], [-13.337, 5.368, 18.216], [-7.637, 0.968, 18.216], [-11.921, 2.876, 18.297], [-9.035, 3.465, 18.318], [-10.527, 0.36, 18.353], [-8.354, 4.934, 20.561], [-6.931, 2.453, 20.513], [-5.522, 5.446, 20.479], [-11.218, 4.378, 20.624], [-9.787, 1.915, 20.603], [-14.039, 3.88, 20.559], [-12.631, 1.388, 20.603], [-1.345, 3.42, 20.535], [-15.427, 0.916, 20.555], [-4.13, 2.946, 20.504], [-2.732, 0.445, 20.528], [-9.08, 3.406, 22.863], [-7.64, 0.949, 22.833], [-6.222, 3.954, 22.836], [-11.925, 2.886, 22.959], [-10.502, 0.409, 22.916], [-14.723, 2.402, 22.954], [-13.322, 5.382, 22.952], [-2.029, 1.926, 22.935], [-0.634, 4.895, 22.944], [-4.811, 1.46, 22.87], [-3.416, 4.434, 22.927]]}, "structure_relaxed_in_r2scan": {"lattice_angstrom": [[0.0, 5.472, 0.0], [-15.477, 0.0, 0.0], [-3.77, 1.814, 41.565]], "species": ["Ta", "Ta", "Ta", "Ta", "Ta", "Ta", "Ta", "Ta", "Ta", "Ta", "Ta", "Ta", "Ta", "Ta", "Ta", "Ta", "Ta", "Ta", "Ta", "Ta", "Ta", "Ta", "P", "P", "P", "P", "Al", "P", "Al", "Al", "Ta", "Al", "P", "Al", "Al", "P", "P", "Al", "P", "Al", "Al", "Al", "Al", "P", "Al", "P", "P", "P", "Al", "P", "Al", "P", "Al", "P", "Al", "P", "Al", "P", "Al", "P", "Al", "P", "Al", "P", "Al", "P", "Al", "P", "Al", "P", "Al", "P", "Al", "P", "Al", "P", "Al", "P", "Al", "P", "Al", "P", "Al", "P", "Al", "P", "Al", "P", "Al", "P", "Al", "P", "Al", "P", "Al", "P", "Al", "P", "Al", "P", "Al", "P", "Al", "P", "P", "P", "P", "P", "Al", "Al", "Al", "Al", "Al", "Al", "Al", "Al", "P", "P", "P", "P", "P", "P", "P", "Al", "Al", "P", "Al", "Al", "Al", "Al", "Ta", "Al", "Al", "P", "P", "P", "P", "P", "Ta", "Ta", "Ta", "Ta", "Ta", "Ta", "Ta", "Ta", "Ta", "Ta", "Ta", "Ta", "Ta", "Ta", "Ta", "Ta", "Ta", "Ta", "Ta", "Ta", "Ta", "Ta", "Ta", "Ta", "Ta", "Ta", "Ta", "Ta", "Ta", "Ta", "Ta", "Ta", "Ta", "Ta", "Ta", "Ta", "Ta", "Ta", "Ta", "Ta", "Ta", "Ta", "Ta", "Ta"], "cartesian_positions_angstrom": [[-4.596, 3.014, -16.454], [-3.13, 0.578, -16.447], [-6.002, 5.549, -16.36], [-1.714, 3.562, -16.38], [-7.442, 2.56, -16.251], [-10.224, 2.053, -16.22], [-11.626, 4.518, -16.228], [-0.329, 1.024, -16.272], [-13.04, 1.501, -16.201], [-8.832, 5.057, -16.209], [-14.388, 4.03, -16.216], [-3.839, 4.536, -14.277], [-2.472, 2.133, -14.117], [-6.622, 4.027, -14.026], [-5.269, 1.502, -14.001], [-10.949, 0.502, -13.892], [-12.266, 2.925, -13.912], [-15.128, 2.577, -13.887], [-8.084, 1.075, -13.816], [-9.418, 3.596, -13.771], [-1.096, 5.102, -13.832], [-13.769, 5.501, -13.695], [-4.533, 3.189, -12.358], [-3.206, 0.482, -12.398], [-11.503, 4.379, -11.976], [-8.082, 4.775, -11.968], [-10.157, 1.996, -11.802], [-15.191, 4.346, -11.772], [-6.834, 2.483, -11.768], [-1.279, 2.345, -11.735], [-5.595, 5.287, -11.744], [-13.595, 2.39, -11.664], [-5.989, 1.435, -9.732], [-11.628, 5.344, -9.755], [-3.787, 5.63, -9.758], [-9.788, 1.328, -9.591], [-13.501, 1.317, -9.596], [-7.867, 5.438, -9.664], [-1.8, 1.443, -9.608], [-15.425, 5.43, -9.652], [-5.806, 2.77, -7.774], [-9.723, 2.72, -7.702], [-13.534, 2.703, -7.693], [-3.865, 4.158, -7.83], [-1.912, 2.796, -7.697], [-11.634, 4.079, -7.745], [-7.778, 4.072, -7.747], [-15.442, 4.099, -7.708], [-11.612, -0.013, -5.812], [-13.54, 1.352, -5.771], [-7.737, -0.001, -5.818], [-9.678, 1.35, -5.785], [-3.877, -0.007, -5.83], [-5.801, 1.383, -5.837], [-0.002, 0.013, -5.794], [-1.948, 1.373, -5.804], [-9.673, 2.736, -3.869], [-11.608, 4.104, -3.869], [-5.804, 2.736, -3.869], [-7.738, 4.104, -3.869], [-1.935, 2.736, -3.869], [-3.869, 4.104, -3.869], [-13.542, 2.736, -3.869], [0.0, 4.104, -3.869], [-7.738, 0.0, -1.935], [-9.673, 1.368, -1.935], [-3.869, 0.0, -1.935], [-5.804, 1.368, -1.935], [0.0, 0.0, -1.935], [-1.935, 1.368, -1.935], [-11.608, 0.0, -1.935], [-13.542, 1.368, -1.935], [-5.804, 2.736, 0.0], [-7.738, 4.104, 0.0], [-1.935, 2.736, 0.0], [-3.869, 4.104, 0.0], [-13.542, 2.736, 0.0], [0.0, 4.104, 0.0], [-9.673, 2.736, 0.0], [-11.608, 4.104, 0.0], [-3.869, 0.0, 1.935], [-5.804, 1.368, 1.935], [0.0, 0.0, 1.935], [-1.935, 1.368, 1.935], [-11.608, 0.0, 1.935], [-13.542, 1.368, 1.935], [-7.738, 0.0, 1.935], [-9.673, 1.368, 1.935], [-1.935, 2.736, 3.869], [-3.869, 4.104, 3.869], [-13.542, 2.736, 3.869], [0.0, 4.104, 3.869], [-9.673, 2.736, 3.869], [-11.608, 4.104, 3.869], [-5.804, 2.736, 3.869], [-7.738, 4.104, 3.869], [-0.001, 0.008, 5.799], [-1.937, 1.372, 5.805], [-11.614, -0.001, 5.819], [-13.542, 1.38, 5.822], [-7.761, 0.009, 5.798], [-9.69, 1.386, 5.83], [-3.876, 0.016, 5.785], [-5.821, 1.372, 5.799], [-3.877, 4.104, 7.692], [-0.018, 4.107, 7.727], [-7.765, 4.125, 7.736], [-11.619, 4.133, 7.79], [-5.818, 2.765, 7.717], [-13.557, 2.754, 7.766], [-1.949, 2.739, 7.743], [-9.693, 2.747, 7.788], [-3.87, 5.46, 9.612], [-0.067, 5.483, 9.643], [-7.734, 5.55, 9.628], [-11.63, 5.535, 9.716], [-5.782, 1.376, 9.627], [-13.603, 1.366, 9.7], [-1.975, 1.374, 9.685], [-9.686, 1.44, 9.788], [-0.133, 4.11, 11.546], [-7.626, 4.179, 11.52], [-3.852, 4.089, 11.522], [-13.695, 2.734, 11.618], [-5.763, 2.709, 11.563], [-11.812, 4.209, 11.676], [-9.624, 2.918, 11.716], [-1.975, 2.651, 11.692], [-3.944, 5.162, 13.592], [-12.661, 5.312, 13.716], [-11.488, 2.637, 13.697], [-0.534, 4.79, 13.755], [-7.084, 5.059, 13.64], [-5.558, 1.663, 13.693], [-13.951, 2.091, 13.935], [-1.881, 1.718, 13.928], [-9.072, 3.307, 14.316], [-10.375, 0.558, 14.306], [-4.144, 2.826, 15.613], [-15.27, 0.917, 15.744], [-13.931, 3.888, 15.78], [-5.508, 5.385, 15.781], [-6.949, 2.464, 15.727], [-1.314, 3.299, 15.85], [-11.136, 4.341, 15.948], [-2.635, 0.247, 15.848], [-8.34, 4.985, 16.013], [-12.484, 1.378, 16.002], [-9.703, 1.92, 16.215], [-4.769, 1.365, 18.11], [-14.686, 2.386, 18.203], [-1.998, 1.832, 18.185], [-0.598, 4.846, 18.182], [-6.191, 3.842, 18.155], [-3.413, 4.304, 18.134], [-13.301, 5.373, 18.227], [-7.571, 0.921, 18.259], [-11.871, 2.919, 18.344], [-9.003, 3.446, 18.377], [-10.462, 0.408, 18.392], [-8.322, 4.889, 20.581], [-6.878, 2.361, 20.538], [-5.473, 5.323, 20.472], [-11.2, 4.408, 20.651], [-9.759, 1.919, 20.658], [-14.02, 3.894, 20.588], [-12.612, 1.421, 20.643], [-1.304, 3.352, 20.543], [-15.406, 0.878, 20.584], [-4.079, 2.84, 20.515], [-2.693, 0.338, 20.542], [-9.061, 3.375, 22.889], [-7.608, 0.872, 22.847], [-6.188, 3.854, 22.836], [-11.929, 2.91, 23.002], [-10.498, 0.414, 22.943], [-14.708, 2.384, 22.999], [-13.322, 5.381, 22.973], [-2.003, 1.856, 22.969], [-0.62, 4.837, 22.958], [-4.768, 1.347, 22.866], [-3.39, 4.328, 22.94]]}}], "notes_on_the_results": {"notes": ["in cell 1 the two interfaces together are rich in the semiconductor's anions, as the search could choose among a face's endings and add atoms; a real contact with fewer to draw on could have another barrier", "the search could add or remove atoms at the chemical potentials given, as if from a reservoir, and the interface energy includes what that gained; had the two crystals been their only source, with pure elements left over, the same cells would give 1.00 J/m², or less if those elements reacted in turn"]}, "run_times": ["structure search with the learned potential PET-MAD, 4 runs (87 to 182 atoms): 364 to 1,061 s each on 16 vCPUs (AMD EPYC, Intel Xeon).", "r²SCAN relaxation in our DFT code, 3 runs (121 to 182 atoms): 151 to 585 s each on 16 vCPUs (AMD EPYC).", "r²SCAN single point in our DFT code (121 atoms): 615 s on 16 vCPUs (AMD EPYC).", "r²SCAN single point in our DFT code, 2 runs (142 to 182 atoms): 148 to 228 s each on 16 vCPUs (AMD EPYC)."]}